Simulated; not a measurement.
{"formula": "HfNbAu", "space_group": "P4/nmm", "property": "orbital make-up of the electronic states", "method": {"name": "r²SCAN, with Löwdin's projections of the states", "program": "our DFT code", "known_error": "In our tests on 61 crystals, our DFT code and VASP agreed within 0.05 eV on a centre and 1 point on a share nine times in ten, but another choice of orbitals often changes a share by 10 to 60% of itself, and typically moves a centre by 0.1 eV, or by 0.3 for an early metal's d and 0.7 for a metal's p."}, "notes": ["Our DFT code projects the states on free atoms' orbitals, made orthogonal by Löwdin's method, and our own script averages over energy, so counts and shares are approximate.", "A shell's centre is the mean energy of the middle 80% of its filled states, over all its element's atoms, and its marks are the means around their 10% and 90% points. Its count includes its share of the bonds, so a formally empty shell has one too.", "Energies are from the Fermi level, and states are counted down to −12 eV, or −17 for Hf 5d and Nb 4d. A shell may have gaps between its marks, so its centre is a mean and needn't be a level. Weight in a distant band can pull a mark far out, and the centre too.", "Densities of states are of both spins, and are converged to about 5%, except beside narrow peaks and in dips. Those at the Fermi level are averaged over about 0.1 eV, so beside a steep edge they take in its tail.", "The rest of the states lies in shells that aren't named, such as most elements' outer s, or in no orbital, as between the atoms. Most metals' empty p shells aren't projected on, so their neighbours' counts and shares take in part of that weight.", "These states are calculated without spin–orbit coupling, which would split Au 5d and Hf 5d."], "values": {"filled_shells": {"Hf 5d": {"electrons_per_atom": 3.0, "centre_eV": -2.28, "lower_mark_eV": -5.9, "upper_mark_eV": -0.4}, "Nb 4d": {"electrons_per_atom": 4.3, "centre_eV": -1.6, "lower_mark_eV": -3.1, "upper_mark_eV": -0.4}, "Au 5d": {"electrons_per_atom": 9.5, "centre_eV": -5.36, "lower_mark_eV": -6.7, "upper_mark_eV": -3.8}}, "states_at_the_fermi_level_per_eV_per_atom": 0.76, "mean_states_per_eV_per_atom_in_ranges_from_the_fermi_level": {"−1.5 to 0 eV": 0.91, "−0.3 to 0 eV": 0.83, "0 to 0.3 eV": 0.75, "0 to 1.5 eV": 0.51}, "shares_at_the_fermi_level_percent": {"Nb 4d": 43, "Hf 5d": 34, "Au 5d": 3, "the rest": 20}, "states_at_the_fermi_level_per_eV_per_atom_of_its_element": {"Hf 5d": 0.77, "Nb 4d": 0.99, "Au 5d": 0.069}}, "structure": {"origin_choice": 2, "cell": {"a": 3.452, "c": 9.5}, "sites": [["Hf", "2c", 0.25, 0.25, 0.2389], ["Nb", "2c", 0.25, 0.25, 0.5757], ["Au", "2c", 0.25, 0.25, 0.9148]], "relaxed_in": "r²SCAN", "starting_structure": "a calculated one from the Alexandria database"}, "ground_state": {"method": "r²SCAN", "program": "our DFT code", "energy_above_hull_meV_per_atom": 9, "magnetic_order": "none"}, "notes_on_the_results": {"notes": ["Within 1.5 eV of the Fermi level the density of states, per eV and atom and averaged over about 0.1 eV, is highest (1.62) at −1.10 eV. It stays above half of that from −1.28 to −0.58 eV. Within 1.5 eV of the Fermi level it is lowest (0.26) at +1.10 eV."]}, "run_times": {"this_property": ["Our DFT code, r²SCAN single point with density of states (6 atoms, 400 k-points, 2,527-point k-mesh for the density of states): 58 s on 4 vCPUs (Intel Xeon)."]}}